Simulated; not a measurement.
{"formula": "ZnBe2Te3", "space_group": "Cc", "property": "Raman spectrum", "method": {"name": "harmonic modes at Γ, from force constants, Born charges and Raman tensors by perturbation theory in r²SCAN, with Placzek's formula for a powder's areas at 532 nm and 300 K, off resonance", "program": "The DFT code, with our own scripts for the modes, their symmetries and their areas", "known_error": "In our tests on 40 insulators, half of 110 measured Raman lines were met within 1.4%, and nine in ten within 7%; the line of largest area was the one that is measured strongest in 8 of 10 crystals (whose spectra we took from memory), and no efficiency was set against a measured one."}, "notes": ["Strongest means of largest area. Widths aren't calculated, and a narrow line may stand taller.", "Only a few kinds of bond are examined in naming a mode's motion, so it may also stretch others.", "The values leave out spin–orbit coupling.", "The remaining notes are on the crystal's structure and ground state.", "The gap in r²SCAN is typically 20 to 30% too narrow, by our tests.", "With spin–orbit coupling a gap in r²SCAN is usually too narrow, so it needn't be nearer the real one than the gap without."], "caution": "Some of these results are doubtful; see the notes after them.", "structure": {"cell": {"a": 7.108, "b": 12.336, "c": 7.1, "beta": 109.23}, "sites": [["Zn", "4a", 0, 0.0858, 0], ["Be", "4a", 0.0001, 0.4168, 0.0009], ["Be", "4a", 0.0013, 0.2538, 0.5014], ["Te", "4a", 0.1082, 0.4181, 0.3688], ["Te", "4a", 0.1328, 0.26, 0.8704], ["Te", "4a", 0.1368, 0.0931, 0.39]], "relaxed_in": "r²SCAN", "starting_structure": "a calculated one from the Alexandria database"}, "values": {"lines_allowed_by_symmetry": 33, "strongest_line_cm-1": 137, "strongest_line_percent_of_area": 23, "strongest_line_efficiency_1e-9_per_cm_per_sr": 320, "total_efficiency_1e-9_per_cm_per_sr": 1400, "lines": [{"frequency_cm-1": 59, "symmetry": "A′", "area_percent_of_strongest": 3, "kinetic_energy_and_motion": "Te 74%, Zn 23%"}, {"frequency_cm-1": 59, "symmetry": "A″", "area_percent_of_strongest": "<1", "kinetic_energy_and_motion": "Te 73%, Zn 25%"}, {"frequency_cm-1": 73, "symmetry": "A″", "area_percent_of_strongest": 2, "kinetic_energy_and_motion": "Te 71%, Zn 27%"}, {"frequency_cm-1": 80, "symmetry": "A′", "area_percent_of_strongest": 31, "kinetic_energy_and_motion": "Te 76%, Zn 21%"}, {"frequency_cm-1": 90, "symmetry": "A′", "area_percent_of_strongest": 30, "kinetic_energy_and_motion": "Te 81%"}, {"frequency_cm-1": 92, "symmetry": "A″", "area_percent_of_strongest": 9, "kinetic_energy_and_motion": "Te 84%"}, {"frequency_cm-1": 106, "symmetry": "A″", "area_percent_of_strongest": 8, "kinetic_energy_and_motion": "Te 76%, Zn 20%"}, {"frequency_cm-1": 108, "symmetry": "A′", "area_percent_of_strongest": 25, "kinetic_energy_and_motion": "Te 80%, Zn 17%"}, {"frequency_cm-1": 116, "symmetry": "A′", "area_percent_of_strongest": 5, "kinetic_energy_and_motion": "Te 83%"}, {"frequency_cm-1": 119, "symmetry": "A″", "area_percent_of_strongest": 6, "kinetic_energy_and_motion": "Te 85%"}, {"frequency_cm-1": 135, "symmetry": "A″", "area_percent_of_strongest": "<1", "kinetic_energy_and_motion": "Te 100%"}, {"frequency_cm-1": 137, "symmetry": "A′", "area_percent_of_strongest": 100, "kinetic_energy_and_motion": "Te 96%"}, {"frequency_cm-1": 139, "symmetry": "A″", "area_percent_of_strongest": 2, "kinetic_energy_and_motion": "Te 98%"}, {"frequency_cm-1": 140, "symmetry": "A′", "area_percent_of_strongest": 8, "kinetic_energy_and_motion": "Te 99%"}, {"frequency_cm-1": 151, "symmetry": "A″", "area_percent_of_strongest": "<1", "kinetic_energy_and_motion": "Te 96%"}, {"frequency_cm-1": 184, "symmetry": "A′", "area_percent_of_strongest": 2, "kinetic_energy_and_motion": "Zn 64%, Te 36%"}, {"frequency_cm-1": 185, "symmetry": "A″", "area_percent_of_strongest": 3, "kinetic_energy_and_motion": "Zn 60%, Te 40%"}, {"frequency_cm-1": 186, "symmetry": "A″", "area_percent_of_strongest": 3, "kinetic_energy_and_motion": "Zn 62%, Te 38%"}, {"frequency_cm-1": 186, "symmetry": "A′", "area_percent_of_strongest": 5, "kinetic_energy_and_motion": "Zn 55%, Te 45%"}, {"frequency_cm-1": 186, "symmetry": "A′", "area_percent_of_strongest": 3, "kinetic_energy_and_motion": "Zn 58%, Te 41%"}, {"frequency_cm-1": 188, "symmetry": "A″", "area_percent_of_strongest": 2, "kinetic_energy_and_motion": "Zn 61%, Te 39%"}, {"frequency_cm-1": 398, "symmetry": "A′", "area_percent_of_strongest": 9, "kinetic_energy_and_motion": "Be 95%; stretches Be–Te"}, {"frequency_cm-1": 400, "symmetry": "A″", "area_percent_of_strongest": 3, "kinetic_energy_and_motion": "Be 95%; stretches Be–Te"}, {"frequency_cm-1": 411, "symmetry": "A′", "area_percent_of_strongest": 7, "kinetic_energy_and_motion": "Be 96%; stretches Be–Te"}, {"frequency_cm-1": 415, "symmetry": "A″", "area_percent_of_strongest": 1, "kinetic_energy_and_motion": "Be 97%; stretches Be–Te"}, {"frequency_cm-1": 427, "symmetry": "A′", "area_percent_of_strongest": 36, "kinetic_energy_and_motion": "Be 94%; stretches Be–Te"}, {"frequency_cm-1": 431, "symmetry": "A″", "area_percent_of_strongest": 14, "kinetic_energy_and_motion": "Be 96%; stretches Be–Te"}, {"frequency_cm-1": 436, "symmetry": "A′", "area_percent_of_strongest": 21, "kinetic_energy_and_motion": "Be 95%; stretches Be–Te"}, {"frequency_cm-1": 442, "symmetry": "A″", "area_percent_of_strongest": 2, "kinetic_energy_and_motion": "Be 97%; stretches Be–Te"}, {"frequency_cm-1": 443, "symmetry": "A″", "area_percent_of_strongest": 23, "kinetic_energy_and_motion": "Be 96%; stretches Be–Te"}, {"frequency_cm-1": 452, "symmetry": "A′", "area_percent_of_strongest": 25, "kinetic_energy_and_motion": "Be 98%; stretches Be–Te"}, {"frequency_cm-1": 458, "symmetry": "A′", "area_percent_of_strongest": 16, "kinetic_energy_and_motion": "Be 98%; stretches Be–Te"}, {"frequency_cm-1": 469, "symmetry": "A″", "area_percent_of_strongest": 21, "kinetic_energy_and_motion": "Be 99%; stretches Be–Te"}], "optical_modes_by_where_symmetry_allows_them": {"Raman and infrared": "16A′ + 17A″"}, "mean_electronic_permittivity": 7.22}, "ground_state": {"method": "r²SCAN", "program": "dft", "energy_above_hull_meV_per_atom": 10, "magnetic_order": "none"}, "notes_on_the_results": {"notes": ["In the vibration at 137 cm⁻¹, with the largest move of an atom taken as 0.1 Å, the first-order changes of length include +0.01 to +0.05 Å for Be–Te (2.44 to 2.48 Å long, and changing most at 2.44) and −0.08 to −0.04 Å for Zn–Te (2.62 to 2.63 Å long).", "For the three strongest lines, the sites with at least 15% of the kinetic energy are: Te3 (48%), Te1 (28%) and Te2 (20%) in the A′ line at 137 cm⁻¹; Be1 (70%) and Be2 (25%) in the A′ line at 427 cm⁻¹; Te2 (40%), Te3 (22%) and Zn (21%) in the A′ line at 80 cm⁻¹. An element's sites are numbered in the structure's order.", "With a least direct gap of only 2.78 eV in r²SCAN, the Raman strengths are rough, and in our test a gap of 1.2 eV gave ZnO the wrong strongest line. They grow fast as a gap narrows, so any error in the gap shows in them, and a laser of 2.33 eV that is near the real gap, or above it, gives other strengths, by resonance.", "Polar modes are given at their transverse frequencies, with only the Raman area that is scattered within about 15 cm⁻¹ of those. Their longitudinal and oblique waves scatter at other frequencies, up to 475 cm⁻¹, and are left out of the lines, the total and the shares.", "A separate calculation of its harmonic spectrum, by frozen waves, found no imaginary mode at its own wavevectors."]}, "run_times": {"this_property": ["r²SCAN DFPT Γ-point phonons, permittivity and Born charges with their ground state (12 atoms, 60 k-points, 5×5×5 k-mesh for the density and further k-points of its own for the field's response): 2.0 min on 16 vCPUs (AMD EPYC).", "r²SCAN DFPT Raman tensors and χ⁽²⁾ with their ground state (12 atoms, 4×4×4 k-mesh, 7×7×7 k-mesh for the density and further k-points of its own for the field's response): 8.9 min on 16 vCPUs (AMD EPYC).", "Together these used 2.9 vCPU-hours."]}}